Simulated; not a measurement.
{"formula": "AgC3O5N5", "space_group": "P2_1/c", "property": "relaxed structure and formation energy", "method": {"name": "r²SCAN", "program": "dft", "known_error": "On oxides and halides in our tests, it missed measured formation enthalpies by 0.07 eV per atom and volumes by 1% on average. Its competing phases and elements may have used any of our builds. Put on one zero, their energies agreed within 0.13 meV per atom in nine of ten, but about one magnetic run in fifty ended in another state."}, "notes": ["The hull is built from a list of measured and predicted phases of these elements, in the same method. Most of those were relaxed by a learned potential and then loosely by DFT, which in a few left the potential's cell as it was.", "In our tests the cohesive energies of 22 transition metals missed by 0.4 eV per atom on average, and a compound carries its elements' errors in proportion.", "A label such as C1 counts that element's sites, in the structure's order.", "The formation energy is relative to fcc Ag, graphite, O₂ molecules and N₂ molecules.", "Our list of phases has no other structure of this formula, so none was compared.", "r²SCAN puts Cu's and Ag's filled d levels too high, so such a compound's gap is typically 0.8 to 1.5 eV too narrow, and can close."], "structure": {"cell": {"a": 10.09, "b": 5.091, "c": 14.322, "beta": 103.53}, "sites": [["Ag", "4e", 0.1285, 0.1582, 0.1314], ["C", "4e", 0.2149, 0.5266, 0.3564], ["C", "4e", 0.3201, 0.1505, 0.8413], ["C", "4e", 0.4531, 0.2052, 0.9017], ["O", "4e", 0.0546, 0.66, 0.7954], ["O", "4e", 0.0969, 0.6635, 0.4681], ["O", "4e", 0.1786, 0.6768, 0.2042], ["O", "4e", 0.2292, 0.1791, 0.9966], ["O", "4e", 0.4241, 0.0526, 0.2781], ["N", "4e", 0.1456, 0.6885, 0.2831], ["N", "4e", 0.1771, -0.008, 0.9428], ["N", "4e", 0.3056, 0.1994, 0.2656], ["N", "4e", 0.4714, 0.5977, 0.5139], ["N", "4e", 0.4882, 0.6112, 0.1387]], "relaxed_in": "r²SCAN", "before_relaxation": {"source": "a measured one from the Crystallography Open Database", "space_group": "P2_1/c", "cell": {"a": 10.157, "b": 4.901, "c": 14.425, "beta": 103.47}, "sites": [["Ag", "4e", 0.1334, 0.147, 0.1295], ["C", "4e", 0.2198, 0.5111, 0.3551], ["C", "4e", 0.3272, 0.1686, 0.8407], ["C", "4e", 0.4584, 0.2205, 0.9025], ["O", "4e", 0.0638, 0.6562, 0.7957], ["O", "4e", 0.1024, 0.6548, 0.4663], ["O", "4e", 0.1792, 0.6571, 0.2027], ["O", "4e", 0.2358, 0.1973, 0.9949], ["O", "4e", 0.4364, 0.0288, 0.2798], ["N", "4e", 0.15, 0.6778, 0.2826], ["N", "4e", 0.1826, 0.0076, 0.9409], ["N", "4e", 0.3167, 0.1797, 0.2664], ["N", "4e", 0.4706, 0.6038, 0.5108], ["N", "4e", 0.4784, 0.5935, 0.135]]}}, "values": {"formation_energy_eV_per_atom": 0.169, "energy_above_hull_meV_per_atom": 906, "cohesive_energy_eV_per_atom": 4.39, "band_gap_eV": 1.49, "gap_is_direct": true, "least_direct_gap_eV": 1.49, "density_g_per_cm3": 2.73, "volume_Å3_per_atom": 12.77, "magnetic_order": "none", "dimensions_of_bonding": 3, "is_polar": false, "nearest_neighbours_Å": {"O–N": 1.24, "N–N": 1.26, "C–N": 1.31, "Ag–N": 2.31}, "neighbours": {"Ag": "1 N at 2.31 Å and 6 O at 2.38 to 2.84 Å [1 more N at 2.98 Å]", "C1 and C3": "2 N at 1.31 to 1.39 Å and 1 C at 1.44 to 1.45 Å", "C2": "1 N at 1.31 Å and 2 C at 1.44 and 1.45 Å", "O1 and O4": "1 N at 1.24 to 1.26 Å and 1 Ag at 2.39 to 2.51 Å (N–O–Ag 105 to 118°)", "O2": "1 N at 1.25 Å and 2 Ag at 2.38 and 2.81 Å", "O3": "1 N at 1.25 Å and 2 Ag at 2.67 and 2.84 Å", "O5": "2 N at 1.34 and 1.39 Å (111° apart)", "N1 and N2": "2 O at 1.24 to 1.26 Å and 1 C at 1.38 to 1.39 Å", "N3": "1 C at 1.31 Å, 1 O at 1.39 Å (C–N–O 106°) and 1 Ag at 2.31 Å", "N4": "1 N at 1.26 Å and 1 C at 1.38 Å (N–N–C 113°)", "N5": "1 C at 1.31 Å and 1 O at 1.34 Å (C–N–O 106°)"}, "lowest_mixture_of_other_formulas": [{"formula": "CO2", "space_group": "Pa-3", "share_of_atoms": 0.536, "formation_energy_eV_per_atom": -1.365, "structure_is_from": "the Materials Project"}, {"formula": "N2", "space_group": "Pa-3", "share_of_atoms": 0.357, "formation_energy_eV_per_atom": -0.016, "structure_is_from": "the Materials Project"}, {"formula": "Ag", "share_of_atoms": 0.071}, {"formula": "C", "share_of_atoms": 0.036}], "energy_above_that_mixture_meV_per_atom": 906}, "measured": ["Measured at 173 K: a = 10.157 Å, b = 4.901 Å, c = 14.425 Å and β = 103.47° (Shen et al., Chem. Commun., 2017; COD 7120268). The relaxed volume is 2.4% larger. In the measured cell, the relaxed fractional coordinates put every atom within 0.17 Å of its measured place."], "notes_on_the_results": {"notes": ["DFT reaches this structure both by itself and after a learned potential has taken the relaxation's first steps. No distortion of lower symmetry was looked for, except any that an order of spins or orbitals brings, so the crystal may be unstable against one.", "Its formula gives only the ratio of its atoms. Judged by their distances, some form C6N10O10 groups.", "Through its 6 O, Ag shares an edge with 1 Ag, and corners with 2 Ag (Ag–O–Ag 135°). That count leaves out C and N.", "No moments survive from a start with parallel spins.", "The band gap is direct, at a point near k = (0.07, 0.46, −0.02). The valence bands are as high at a point near k = (0.48, 0.39, 0.04), to within 0.01 eV. The conduction bands are as low at the zone-boundary point k = (0.5, 0.5, −0.5), to within 0.01 eV. Here k is in the reciprocal axes of the conventional cell."]}, "run_times": {"relaxation_and_ground_state": ["The learned potential PET-MAD, first guess at the structure, which DFT may not use (56 atoms): 37 s on 4 vCPUs (AMD EPYC).", "r²SCAN single point, 3 runs (56 atoms): from 17 s (18 k-points, spin-polarised) to 27 s (60 k-points) on 16 vCPUs (AMD EPYC), summing to 62 s.", "r²SCAN relaxation, 2 runs (56 atoms): 18 s (12 k-points, 9 steps) and 31 s (18 k-points, 11 steps) on 16 vCPUs (AMD EPYC).", "r²SCAN single point with band energies, 3 runs (56 atoms, 18 k-points): from 13 s (bands at 8 k-points) to 24 s (bands at 39 k-points) on 16 vCPUs (AMD EPYC), summing to 60 s.", "Together these used 48 vCPU-minutes."]}}